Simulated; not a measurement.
{"property": "capture of carriers at a defect's level", "host": "α-quartz SiO₂", "formula": "SiO2", "space_group": "P3_221", "defect": "Al on a site of Si next to an interstitial H", "symbol": "Al_Si–H_i", "level": "(+1/0)", "series": ["Capture at the levels of Al_Si–H_i in α-quartz SiO₂", "Capture at the (+1/0) level of Al_Si in α-quartz SiO₂, alone and with a neighbouring defect", "Capture at the (+1/0) level of H_i in α-quartz SiO₂, alone and with a neighbouring defect"], "method": "Every value is calculated by DFT, and not measured, in our plane-wave PAW DFT code. Each is under its method's name: the screened hybrid HSE06; DD-r²SCAN, which is r²SCAN with a share of 1/ε∞ = 0.417 of unscreened exact exchange; the middle-range hybrid HISS; or plain r²SCAN, whose gap is too narrow. The cell has 144 sites, on r²SCAN's lattice, with one mean-value k-point and smooth cutoffs centred on 510 eV (HSE06 and HISS) and 540 eV (DD-r²SCAN and r²SCAN). Each charge's start came from a search of many sites, shapes and spins in r²SCAN and HSE06, on an earlier build. HSE06 relaxed those starts. To find two states that a downhill path joins, one charge's structure is then given the other charge and relaxed. Each method relaxed both states at those spins, and followed each along the line through the minima, with closed shells kept unpolarised. Lower electronic states were searched for at both minima's structures, and not at the other points. The points take a looser SCF tolerance than the default, which moved a test's energy by under 0.2 meV. Where the carrier leaves its orbital on the defect, the difference of the two curves is extended as a straight line. Levels have Kumagai and Oba's correction (Phys. Rev. B 89, 195205), and count from that method's own band edges. The ions beyond the cell are added, as a second vibration that a point charge displaces, to the relaxation energies, Huang–Rhys factors, light, barriers and cross-sections. Cross-sections follow Alkauskas, Yan and Van de Walle (Phys. Rev. B 90, 075202), on each method's anharmonic curves. All take HSE06's electron–phonon coupling with the bands within 26 meV of the edge, uncorrected for the cell's charge, and a point charge's Sommerfeld factor at HSE06's harmonic mean mass. That analysis is by our own code. There is no spin–orbit coupling, dispersion term, vibrational entropy or narrowing of the gap by vibrations.", "lab_check": {"result": "This kind missed most of the marks that were set before it was compared with measurements. Only its levels passed. The figures are HSE06's, mostly for Si, Ge and GaN, and no gate oxide or silicon nitride was checked.", "levels": "Passed in HSE06 and DD-r²SCAN, and missed in the other two. 55 of 57 were found, and missed by 0.13 eV on average (10% of the gap), and by up to 0.67. DD-r²SCAN's missed by 0.13, HISS's by 0.18 and r²SCAN's by 0.28. Differences within a host missed by 0.14 eV, which is 90% of their mean size, though those over 0.2 eV had the right sign in 93% of pairs. The only three in oxides (Ga₂O₃ and ZnO) were all about 0.4 eV too shallow (34 to 71% of their depth). HSE06's gaps of GaN and AlN are 8% too narrow, and the other hybrids' 5 to 16% too wide. Oxides' gaps may be further off.", "relaxation_energies": "Missed. 20 were too large by 0.17 eV on average (53% of the measured mean), as an offset and not a factor, and the other hybrids' were larger still. In GaN about 0.07 eV of that comes from how the measured ones are defined. Changes within a host were good to 28%, and those over 0.1 eV had the right sign in 96% of pairs. Ten phonon energies were 37% too low, largely as they leave out the ions beyond the cell.", "light": "Missed. All 16 energies were too low, by 0.45 eV on average (17%; DD-r²SCAN's missed by 12% and HISS's by 11%) and by up to 1.3 in ZnO, though changes over 0.2 eV within a host all had the right sign. Ten widths in GaN were within 11% on average, but their order was unreliable.", "cross_sections": "Missed badly. 30 of 44 got a value. The 16 that release under three times their relaxation energy were off by a median factor of 10, and by up to 10⁵. The other 14 were off by a median factor of about 6,000, and by up to 10¹⁰ or more, nearly all too low, as were all 7 at attractive centres.", "barriers": "Missed. The cross-sections' own had a value for only 11, which missed by 0.02 eV on average, or as much as their size. Of the 16 classical barriers on the curves, 8 were under 0.1 eV, and the rest were 0.12 to 2.3 eV. So a high barrier or a small cross-section here doesn't show that the real capture is slow."}, "known_error": "A random sample, of 69 levels of 25 defects, was repeated in HSE06 in a cell about twice as large, at one k-point. In gaps over 2 eV the levels moved by 0.3% of the gap on average, the relaxation energies by 1.5% of their mean and the barriers by 5% of theirs. In narrower gaps those were 1.3%, 7% and 27%, the last mostly in a few cases. Cross-sections typically moved under twofold, but at worst by over 10⁵ (in Ge). By the later, fuller set of those repeats, about one in nine distances between the minima, and one in seven Huang–Rhys factors, moved by 10% or more. Searching 26 crossings in all coordinates changed their barriers by about 20% of their mean, and lowered 5 by over 0.1 eV. In a small cell, VASP's HSE06 repeated 172 sums of the two relaxation energies to 0.3% of their mean in the wider gaps, and to 0.5% in the narrower. In one more it ended in another electronic state, and was 55% higher. A barrier that rests on an extended curve is rough. Searching 61 defects again, with three times the random moves, found a lower state at 7 of their 183 stable charges (4%).", "definitions": "Q is the mass-weighted distance along the straight line from the higher charge's minimum (x = 0) to the lower's (x = 1). A charge's relaxation energy is its energy at the other's structure above its own minimum. Its phonon energy is from the cell's curvature along Q about that minimum, and its Huang–Rhys factor counts the phonons in its relaxation. A barrier on the curves is the least classical energy at which the two states meet, with the carrier at its band's edge. Tunnelling or a crossing off the line can make a real activation energy far lower, and a repulsive centre's field adds to it. Marcus's is (released − λ)²/4λ, for the mean relaxation energy λ, where the two are within twofold. A capture is inverted if it releases more than the final charge's relaxation energy. Light's energies are vertical ones, between the level and that band's edge. They're given where they lie in the gap and both charges keep the carrier on the defect, and don't show that it glows. A width is at half height, for a Gaussian. It takes one vibration along the line for all those in the cell, and so is narrower than they would give wherever soft and stiff ones both take part. A cross-section is for direct capture by many phonons alone, into one final structure, and is the coefficient over √(3kT/m), with the density-of-states mass. It leaves out capture through excited or hydrogen-like states, other vibrations, Auger capture and light, so a real one can be far larger. The carrier is taken to be in its band, though many oxides trap holes by themselves. A host's atom between the sites, with an empty site beside it, has sometimes just swung aside by about 1 Å, with its bonds whole. A small v is a vacancy.", "notes_with_values_in_HSE06_unless_they_name_another_method": ["Some of these results are doubtful; see the notes after them."], "band_gap_eV": {"HSE06": 7.82, "DD-r²SCAN": 10.58, "HISS": 8.97, "r²SCAN": 6.61}, "level_above_valence_band_eV": {"HSE06": 0.19, "DD-r²SCAN": 1.83, "HISS": 0.7, "r²SCAN": -0.15}, "distance_between_the_minima_u½Å": {"HSE06": 2.43, "DD-r²SCAN": 1.99, "HISS": 2.0, "r²SCAN": 1.14}, "longest_move_of_an_atom_Å": {"HSE06": 0.25, "DD-r²SCAN": 0.17, "HISS": 0.17, "r²SCAN": 0.11}, "part_of_each_relaxation_energy_from_ions_beyond_the_cell_eV": 0.33, "states": [{"charge": 1, "net_spin_μB": 1, "structure_in_HSE06": "One Al lies on a 4-fold site of Si, with 4 O at 1.66 to 1.83 Å. One H lies between the sites, with 1 O at 0.98 Å. Those two atoms are 2.39 Å apart.", "relaxation_is_a_rough_one_from_an_extended_curve_in": "HSE06, HISS and r²SCAN", "relaxation_energy_eV": {"HSE06": 0.89, "DD-r²SCAN": 1.48, "HISS": 1.3, "r²SCAN": 0.43}, "phonon_energy_meV": {"HSE06": 29, "DD-r²SCAN": 48, "HISS": 46, "r²SCAN": 23}, "Huang_Rhys_factor": {"HSE06": 22.0, "DD-r²SCAN": 26.0, "HISS": 24.0, "r²SCAN": 7.0}}, {"charge": 0, "net_spin_μB": 0, "structure_in_HSE06": "One Al lies on a 4-fold site of Si, with 4 O at 1.69 to 1.89 Å. One H lies between the sites, with 1 O at 0.98 Å. Those two atoms are 2.41 Å apart.", "relaxation_energy_eV": {"HSE06": 1.24, "DD-r²SCAN": 1.81, "HISS": 1.74, "r²SCAN": 0.5}, "phonon_energy_meV": {"HSE06": 37, "DD-r²SCAN": 61, "HISS": 59, "r²SCAN": 33}, "Huang_Rhys_factor": {"HSE06": 27.0, "DD-r²SCAN": 27.0, "HISS": 27.0, "r²SCAN": 7.7}}], "electron_capture": {"reaction": "Al_Si–H_i(+1) + e⁻ → Al_Si–H_i(0)", "centre": "attractive", "energy_released_eV": {"HSE06": 7.63, "DD-r²SCAN": 8.76, "HISS": 8.27, "r²SCAN": 6.76}, "barrier_rests_on_an_extended_curve_in": "r²SCAN", "barrier_on_the_curves_eV": {"HSE06": "over 2.5", "DD-r²SCAN": "over 2.5", "HISS": "over 2.5", "r²SCAN": "over 2.5"}, "Marcus's_barrier_eV": {"HSE06": "over 2.5", "DD-r²SCAN": "over 2.5", "HISS": "over 2.5", "r²SCAN": "over 2.5"}, "emitted_light_eV": {"HSE06": 6.39, "DD-r²SCAN": 6.95, "HISS": 6.53, "r²SCAN": 6.26}, "its_width_at_0_K_eV": {"HSE06": 0.67, "DD-r²SCAN": 0.82, "HISS": 0.81, "r²SCAN": 0.52}, "absorbed_light_that_frees_the_carrier_eV": {"DD-r²SCAN": 10.24}, "doubts_on_the_cross_section": "In HSE06 the capture releases over three times its relaxation energy, where one vibration gives far too little, and other routes usually take over. An attractive centre often captures much faster through its hydrogen-like states.", "direct_multiphonon_cross_section_at_300_K_cm²": {"HSE06": "under 1e-24", "DD-r²SCAN": "under 1e-24", "HISS": "under 1e-24", "r²SCAN": "under 1e-24"}, "in_HSE06": {"coupling_eV_per_u½Å": 0.023, "coupling_taken_at": "Al_Si–H_i(+1)", "Sommerfeld_factor_at_300_K": 25.0}}, "hole_capture": {"reaction": "Al_Si–H_i(0) + h⁺ → Al_Si–H_i(+1)", "centre": "neutral", "energy_released_eV": {"HSE06": 0.19, "DD-r²SCAN": 1.83, "HISS": 0.7, "r²SCAN": -0.15}, "barrier_rests_on_an_extended_curve_in": "HSE06, DD-r²SCAN and HISS", "barrier_on_the_curves_eV": {"DD-r²SCAN": 0.03, "HISS": 0.09}, "Marcus's_barrier_eV": {"HSE06": 0.18, "DD-r²SCAN": 0.01, "HISS": 0.11, "r²SCAN": 0.21}, "emitted_light_eV": {"DD-r²SCAN": 0.35}, "absorbed_light_that_frees_the_carrier_eV": {"HSE06": 1.44, "DD-r²SCAN": 3.63, "HISS": 2.44, "r²SCAN": 0.34}, "direct_multiphonon_cross_section_at_300_K_cm²": {"HSE06": 1.3e-16, "DD-r²SCAN": 6.5e-15, "HISS": 8.9e-16, "r²SCAN": 1.1e-18}, "its_range_among_the_hybrids_in_decades": 1.7, "in_HSE06": {"coupling_eV_per_u½Å": 0.027, "coupling_taken_at": "Al_Si–H_i(+1)", "Sommerfeld_factor_at_300_K": 1.0, "coefficient_at_300_K_cm³_per_s": 7.6e-10, "cross_section_cm²": {"150 K": 3.7e-17, "450 K": 2.8e-16}, "its_activation_energy_near_300_K_eV": 0.05}}, "agreement_between_methods": {"the_level_lies": {"in the gap's lower half": "HSE06, DD-r²SCAN and HISS", "outside the gap": "r²SCAN"}, "the_lower_barrier_on_the_curves_is": {"the hole's": "HSE06, DD-r²SCAN, HISS and r²SCAN"}, "the_electron's_capture_is": {"inverted": "HSE06, DD-r²SCAN, HISS and r²SCAN"}, "the_hole's_capture_is": {"not inverted": "HSE06, HISS and r²SCAN", "inverted": "DD-r²SCAN"}, "range_of_λ_among_the_hybrids_as_percent_of_its_mean": 41}, "atoms_in_HSE06": {"orbital_that_takes_the_carrier": "By Löwdin's projections at x = 0.5 and one k-point, which can make like atoms differ, it has 40% on O4 (mostly p), 20% on O3 (mostly p) and 10% on O6 (mostly p), and 9% on the half of the atoms that is furthest from the defect.", "bonds_and_near_distances_that_change_most_Å_from_+1_to_0": ["O3–O4 2.64 → 2.88", "Si2–O4 1.666 → 1.579", "O4–Al1 1.765 → 1.692", "O1–Al1 1.829 → 1.889", "Si3–O6 1.634 → 1.601", "Si1–O3 1.612 → 1.581", "O2–Al1 1.664 → 1.695"], "columns": "atom | place at x = 0, in Å from the defect's middle | move to x = 1, in Å | moments at x = 0 and 1, in μB | Bader charges likewise", "nearest_atoms": ["Al1 | 0.53 0.93 -0.54 | 0.14 -0.03 -0.05 | 0.01 0.00 | 2.59 2.59", "H1 | -0.53 -0.93 0.54 | 0.02 0.01 -0.09 | 0.00 0.00 | 0.67 0.66", "O1 | -0.56 0.05 0.64 | 0.04 0.00 -0.04 | 0.00 0.00 | -1.53 -1.52", "O2 | -0.17 2.36 -1.04 | 0.04 -0.02 0.01 | 0.01 0.00 | -1.67 -1.68", "O3 | 0.88 -0.30 -1.65 | -0.20 -0.01 -0.15 | 0.23 0.00 | -1.49 -1.68", "O4 | 2.10 1.09 0.23 | 0.01 0.03 0.01 | 0.56 0.00 | -1.19 -1.68", "O5 | -0.48 -2.95 0.26 | 0.01 -0.04 -0.01 | 0.00 0.00 | -1.67 -1.67", "Si1 | 1.74 -1.46 -2.37 | -0.11 0.03 0.00 | 0.01 0.00 | 3.35 3.34", "Si2 | 3.17 0.50 1.36 | -0.06 0.08 -0.02 | 0.01 0.00 | 3.34 3.35", "O6 | 3.18 1.67 2.45 | 0.03 -0.03 0.11 | 0.08 0.00 | -1.61 -1.68", "Si3 | 4.10 2.85 3.12 | 0.01 -0.02 0.03 | 0.00 0.00 | 3.35 3.35"]}, "curves_in_HSE06": {"columns": "x | Q in u½Å | the cell's energy in eV above its own minimum, of Al_Si–H_i(+1) | of Al_Si–H_i(0). Brackets mark a point that the curve leaves out, as one charge's electrons are changing their state there or before it, and a dash one that wasn't obtained.", "points": ["-1.86 | -4.52 | 2.603 | 7.281", "-1.39 | -3.38 | 1.409 | 5.107", "-0.94 | -2.29 | 0.617 | 3.379", "-0.52 | -1.26 | 0.177 | 2.080", "0.00 | 0.00 | 0.000 | 0.912", "0.25 | 0.61 | 0.034 | 0.518", "0.50 | 1.21 | 0.121 | 0.232", "0.75 | 1.82 | (0.232) | 0.059", "1.00 | 2.43 | (0.352) | 0.000", "1.39 | 3.36 | (0.593) | 0.146", "1.78 | 4.32 | – | 0.608", "2.18 | 5.28 | – | 1.407", "2.59 | 6.27 | – | 2.604"]}, "host_crystal": {"primitive_cell_Å": ["4.9192 0.0000 0.0000", "-2.4596 4.2602 0.0000", "0.0000 0.0000 5.4160"], "supercell_matrix": [[-2, 1, 0], [-2, -3, 0], [2, 1, 2]], "nearest_image_Å": 13, "means_over_directions_in_r²SCAN": {"optical_permittivity": 2.4, "static_permittivity": 4.5, "mean_longitudinal_optical_phonon_meV": 124}, "masses_of_one_band_and_valley_in_HSE06": {"electron": {"density_of_states": 0.49, "harmonic_mean": 0.49}, "hole": {"density_of_states": 4.2, "harmonic_mean": 3.0}}}, "notes_on_the_results": {"notes_with_values_in_HSE06_unless_they_name_another_method": ["In r²SCAN the level lies outside the gap, so one of the two charges would give up its carrier to a band.", "In r²SCAN part of the carrier's orbital lies far from the defect's middle, so its values may depend on the cell's size.", "A level that involves a strongly relaxed state can depend on the cell. "]}, "run_times": ["HSE06 relaxation and search for lower electronic states in our DFT code, 3 runs (145 atoms): 17 to 26 s each on one H100.", "HSE06 in our DFT code: both charges' relaxations, the points of both curves, and the searches for lower electronic states (145 atoms): 121 s on one H100.", "HSE06 relaxation of the perfect supercell, and band edges in the primitive cell, in our DFT code (144 atoms): 15 s on one H200.", "HSE06 electron–phonon couplings with the band edges in our DFT code (145 atoms): 124 s on one H100.", "DD-r²SCAN in our DFT code: both charges' relaxations, the points of both curves, and the searches for lower electronic states (145 atoms): 208 s on one H100.", "DD-r²SCAN relaxation of the perfect supercell, and band edges in the primitive cell, in our DFT code (144 atoms): 14 s on one H200.", "HISS in our DFT code: both charges' relaxations, the points of both curves, and the searches for lower electronic states (145 atoms): 182 s on one H100.", "HISS relaxation of the perfect supercell, and band edges in the primitive cell, in our DFT code (144 atoms): 24 s on one H200.", "r²SCAN in our DFT code: both charges' relaxations, the points of both curves, and the searches for lower electronic states (145 atoms): 474 s on 32 vCPUs (AMD EPYC 9755).", "r²SCAN relaxation of the perfect supercell, and band edges in the primitive cell, in our DFT code (144 atoms): 10 s on 32 vCPUs (AMD EPYC)."]}